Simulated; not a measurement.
{"formula": "Cu2As2O7", "space_group": "C2/m", "property": "band gap", "method": {"name": "HSE06, without phonons or spin–orbit coupling", "program": "dft", "known_error": "In our tests on nine magnetic oxides of copper, HSE06's gap was always wider than the measured one, by 1.4 eV on average."}, "notes": ["HSE06's band edges were sought on its k-mesh, at points where the ground state's bands lie at or near their edges, and where its own levels pointed to a narrower gap. So a place that symmetry doesn't fix is usually taken from those bands, and is only rough.", "Excitations within a partly filled d shell can absorb light far below this gap.", "Coordinates of k are in the reciprocal axes of the conventional cell.", "The remaining notes are on the crystal's structure and ground state.", "A crystal with this formula and space group has been made, but this one began from another, predicted structure, and needn't have the same arrangement of atoms.", "r²SCAN can choose the wrong magnetic order, or give one to a crystal that really has none."], "caution": "The crystal's structure or ground state is in some doubt; see the notes after the results.", "structure": {"cell": {"a": 6.149, "b": 8.677, "c": 4.841, "beta": 96.23}, "sites": [["Cu", "4g", 0, 0.3104, 0], ["As", "4i", 0.2578, 0, 0.3953], ["O", "2c", 0, 0, 0.5], ["O", "4i", 0.4045, 0, 0.7176], ["O", "8j", 0.2495, 0.1679, 0.2126]], "relaxed_in": "r²SCAN", "starting_structure": "a calculated one from the Alexandria database"}, "values": {"band_gap_eV": 3.37, "gap_type": "indirect", "valence_top_at": "zone-boundary point k = (0, 0, 0.5)", "conduction_bottom_at": "Γ", "least_direct_gap_eV": 3.68, "least_direct_gap_at": "near k = (0.28, 0, 0.25)", "sizes_of_the_largest_moments_within_atomic_spheres_μB": {"Cu": 0.78}}, "ground_state": {"method": "r²SCAN", "program": "dft", "energy_above_hull_meV_per_atom": 58, "band_gap_eV": 0.8, "magnetic_order": "antiferromagnetic"}, "notes_on_the_results": {"notes": ["The remaining notes are on the crystal's structure and ground state.", "Started from a learned potential's guess instead, DFT relaxes the crystal into another form, with space group C2/m and 12.35 Å³ per atom, which is 46 meV per atom lower.", "Another structure of this formula, a measured one (COD 4505377) in space group C2/c, lies 56 meV per atom below the crystal."]}, "run_times": {"this_property": ["HSE06 single point with band energies (11 atoms, 75 k-points, bands at 7 k-points, spin-polarised): 40 s on 16 vCPUs (AMD EPYC)."]}}